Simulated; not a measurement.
{"formula": "LaIrGa", "space_group": "P-62m", "property": "Mössbauer parameters", "of": {"nucleus": "193Ir"}, "method": {"name": "r²SCAN", "program": "dft", "known_error": "These runs use's own PAW data, which differ from the ground state's."}, "notes": ["Spin–orbit coupling is left out, which can move the gradients at and beside Ir. In our tests it moved some heavy elements' by next to nothing, and Bi's in Bi₂Se₃ by over half."], "caution": "The crystal's structure or ground state is in some doubt; see the notes after the results.", "values": {"sites": {"Ir1": {"isomer_shift_mm_per_s": 0.71, "quadrupole_splitting_mm_per_s": -2.98, "Vzz_1e21_V_per_m2": -19.3, "asymmetry": 0, "Vzz_axis": "along c"}, "Ir2": {"isomer_shift_mm_per_s": 1.86, "quadrupole_splitting_mm_per_s": 3.91, "Vzz_1e21_V_per_m2": 25.3, "asymmetry": 0, "Vzz_axis": "along c"}}, "mean_isomer_shift_mm_per_s": 1.48}, "structure": {"cell": {"a": 7.201, "c": 4.186}, "sites": [["La", "3f", 0.4173, 0, 0], ["Ir", "1a", 0, 0, 0], ["Ir", "2d", "1/3", "2/3", 0.5], ["Ga", "3g", 0.77, 0, 0.5]], "relaxed_in": "r²SCAN", "starting_structure": "a calculated one from the Alexandria database"}, "ground_state": {"method": "r²SCAN", "program": "dft", "energy_above_hull_meV_per_atom": 31, "magnetic_order": "none"}, "notes_on_the_results": {"notes": ["The parameters are for atoms at rest. Velocities are for the γ ray of 73 keV. The splitting has the sign of eQVzz, for the ground level's tabulated quadrupole moment Q of +751 mb (Stone, IAEA, INDC(NDS)-0833, 2021). A site's number counts its element's sites in the structure's order.", "By Löwdin's projections in the DFT code, Ir1's d orbitals hold 8.06 electrons, and dxy + dx²−y² − (dxz + dyz)/2 − dz² is +0.08, with z along the axis of Vzz; Ir2's d orbitals hold 8.14 electrons, and dxy + dx²−y² − (dxz + dyz)/2 − dz² is −0.04, with z along the axis of Vzz. These counts move charge from anions to cations, so they compare only between sites with like neighbours, and to about 0.03 electron. A positive imbalance makes Vzz more positive, but uneven p orbitals, which aren't counted, often outweigh it.", "The isomer shift is against Ir metal, from the density at the nucleus by a straight line that is fitted to the measured shifts of 7 sites. So few sites make the known error itself unsure, and five of them are complex ions, which we calculated in salts of our own choice.", "The remaining notes are on the crystal's structure and ground state.", "The crystal lies 31 meV per atom above another structure of this formula, one built by analogy with a form of CeIrGa, in space group Pnma."]}, "run_times": {"this_property": ["r²SCAN single point with electric field gradients (9 atoms, 2,880 k-points): 99 s on 4 vCPUs (Intel Xeon).", "r²SCAN single point with electric field gradients on a coarser k-mesh as a check (9 atoms, 1,215 k-points): 80 s on 4 vCPUs (Intel Xeon).", "r²SCAN single point (9 atoms, 588 k-points): 33 s on 4 vCPUs (AMD EPYC).", "Together these used 14 vCPU-minutes."]}}